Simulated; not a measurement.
{"material": "amorphous SiO₂/largely crystalline HfO₂ with an oxide layer of 75% Ba and 25% Eu", "family": "dipole layers between amorphous silica and largely crystalline hafnia", "design": {"dopant": "Eu", "codopant": "Ba", "share": 75}, "added_cations_1e14_per_cm2": {"Ba": 5.44, "Eu": 1.81}, "method": "Learned potentials made this structure. NEP89 quenched the two films, and PET-MAD relaxed them, and then, with every mass set to 25 u, melted the middle of the stack at 5000 K, held it at 3200 K for 4.5 ps, cooled it to 1400 K in 9 ps and then to 100 K, and relaxed it. r²SCAN in VASP at 420 eV (PAW, Γ point, dipole correction) then relaxed it for up to 12 steps, towards 0.12 eV/Å. Atoms tagged 0 stayed where the potentials put them, and those tagged 2 moved as one body. A threshold shift is the vacuum step of a blank, which is the same stack with a layer of HfO₂, less this stack's. The learned potential is poor for open 4f shells, so it melted Y in place of Eu, and only the DFT relaxation tells the two apart. There Eu is trivalent, with its 4f electrons held in the core, so their levels are left out of the gap. Our DFT code has no PAW file of Eu, Gd or Yb with 4f in the core, so VASP calculated these cells. The undoped ones are our DFT code's.", "check_against_measurements": "This method missed its check: for six elements, differences between mean shifts were 0.32 V off, where 0.25 was allowed and predicting no change gives 0.44. That supports a large change's direction, and not its size. The other quantities are unchecked. No measured shift was compared for Ba. No measured shift was compared for Eu.", "limits": "There is no silicon channel, gate metal or fixed charge, and the layer was put at the interface by hand. The potentials have no explicit long-range electrostatics. PET-MAD's energies favour large dipoles more than r²SCAN's do, so it probably exaggerates differences between layers. The slab's free faces can set its gap. The melt's height is fixed by an assumed volume for each oxide, which the added thickness mostly repeats.", "note": "This is one small glass. Its step scatters from glass to glass by 0.6 to 1.2 V, depending on the layer, so only the mean of many is a prediction. A state's shares are of its weight inside VASP's PAW spheres, and another division would give other shares.", "zero_of_the_shifts": "The blank only adds HfO₂ to HfO₂, which should shift nothing, yet its vacuum step lies 0.26 ± 0.05 V from that of the stack with no layer, for an unknown cause. So the zero of these shifts is unsure by about that much, and those from the blank were mostly more negative than the measured ones.", "threshold_shift_of_all_cells_V": {"mean": -1.198, "standard_error": 0.086, "cells": 127, "mean_from_the_stack_with_no_layer": -0.934}, "r2SCAN": {"vacuum_step_hafnia_less_silica_eV": -0.173, "slab_gap_eV": 3.777, "highest_filled_state_shares": {"O": 0.9, "Si": 0.0, "Hf": 0.06, "Ba": 0.01, "Eu": 0.03}, "lowest_empty_state_shares": {"O": 0.39, "Si": 0.1, "Hf": 0.33, "Ba": 0.08, "Eu": 0.1}, "threshold_shift_V": -1.487, "largest_force_left_eV_per_angstrom": 0.222, "dopants": {"Ba": {"effective_coordination_number": 5.0, "oxygen_bond_angstrom": 2.709, "share_of_its_oxygens_on_Si": 0.73, "share_of_its_oxygens_on_Hf": 0.32}, "Eu": {"effective_coordination_number": 6.12, "oxygen_bond_angstrom": 2.309, "share_of_its_oxygens_on_Si": 0.23, "share_of_its_oxygens_on_Hf": 0.85}}, "Si_O_Si_bridges": 42, "oxygens_on_one_Si": 12, "O_O_bonds": 0}, "structure_from_the_learned_potentials": {"cell_angstrom": [10.5, 10.5, 30.0], "elements": "O O O O O O Si O O O O Si O Si O O O O O O Si Si O O O Si O O Si Si O O Si O O O Si Si O O O Si O Si O Si O O O O O Si Si Si O O Si Si O Si O Si O Si O O O Si O O O Si O Hf Hf O O Hf O Hf Hf O O Hf O O Hf O O O O O Hf Hf Hf O O O O O O Hf O Hf O O O Hf O Hf O Hf Hf Hf O O Hf O O O O O O Hf O O O O O O O O Hf O O O Hf Hf O O Hf Hf O O O O Ba O O O Ba Ba O O Eu Ba O O Eu Ba Ba", "tags": "01110010100100101010101110010100001011001011010001100111001001001101110112221122112222222111111122212222122211122111112121111222112112212122211111111111111111111", "positions_angstrom": [[5.513, 0.102, 5.742], [9.769, 0.521, 10.014], [2.445, 0.372, 16.138], [6.255, 7.229, 10.634], [1.048, 9.253, 6.506], [4.401, 6.578, 8.631], [4.329, 3.774, 9.897], [0.268, 1.223, 5.701], [6.19, 1.069, 12.677], [9.171, 1.807, 7.687], [7.974, 6.078, 5.573], [5.518, 8.318, 15.402], [6.774, 4.021, 6.552], [9.333, 6.546, 8.315], [5.181, 2.655, 10.819], [2.059, 8.61, 8.82], [9.504, 9.359, 12.075], [5.366, 3.629, 8.633], [9.556, 6.448, 9.917], [2.837, 3.448, 9.193], [5.099, 7.659, 9.631], [8.251, 4.642, 6.352], [4.394, 5.003, 10.891], [8.86, 10.07, 16.697], [4.975, 1.925, 14.836], [6.03, 10.327, 8.756], [4.247, 4.987, 6.588], [6.183, 0.206, 10.328], [10.263, 1.562, 8.84], [2.268, 8.537, 10.394], [8.074, 7.434, 7.76], [4.642, 2.486, 6.334], [9.298, 1.867, 6.067], [9.106, 3.44, 5.63], [1.94, 8.782, 14.336], [2.879, 0.58, 6.241], [5.25, 1.159, 11.342], [0.172, 6.226, 11.131], [4.71, 0.629, 8.216], [7.489, 8.835, 5.646], [4.371, 9.466, 15.062], [4.408, 0.924, 6.626], [1.382, 7.379, 11.114], [2.274, 1.016, 12.107], [7.22, 0.104, 7.703], [6.374, 2.0, 14.104], [5.75, 8.758, 8.519], [9.016, 5.047, 7.741], [2.831, 7.26, 6.685], [2.241, 2.584, 11.534], [1.597, 9.927, 11.042], [1.318, 0.357, 6.622], [1.547, 7.996, 7.412], [1.609, 3.463, 10.31], [6.925, 3.463, 13.748], [1.104, 4.895, 10.88], [7.268, 7.373, 6.327], [4.265, 6.544, 7.009], [5.384, 7.078, 14.382], [5.257, 3.793, 7.02], [1.049, 0.831, 8.159], [7.392, 10.371, 16.062], [5.643, 7.14, 6.366], [7.098, 10.354, 6.091], [3.771, 0.562, 11.432], [3.865, 8.312, 10.6], [0.276, 7.023, 7.695], [10.441, 10.417, 11.382], [7.528, 1.151, 15.018], [0.266, 2.888, 9.598], [8.124, 0.929, 5.429], [2.828, 10.042, 14.79], [5.654, 1.97, 20.638], [0.441, 1.898, 24.14], [0.442, 7.153, 24.138], [5.694, 3.052, 24.562], [7.404, 2.089, 18.878], [5.705, 3.423, 19.158], [9.195, 8.303, 24.563], [9.192, 9.738, 23.034], [0.377, 0.832, 20.424], [9.276, 9.954, 20.879], [2.187, 8.301, 24.564], [7.441, 7.155, 24.143], [7.441, 0.649, 22.554], [3.941, 0.649, 22.552], [2.192, 4.487, 23.042], [5.692, 8.302, 24.571], [9.192, 5.861, 24.512], [5.688, 4.815, 20.931], [3.78, 2.204, 18.838], [1.112, 6.103, 15.523], [5.532, 8.832, 18.764], [2.197, 8.722, 19.27], [7.492, 0.7, 20.379], [2.138, 7.303, 20.742], [7.445, 3.375, 22.747], [3.942, 5.9, 22.556], [0.445, 5.892, 22.559], [9.464, 4.236, 16.892], [0.443, 3.366, 22.749], [3.941, 7.151, 24.143], [5.689, 0.611, 24.508], [2.191, 9.736, 23.033], [2.178, 1.997, 20.828], [0.442, 8.616, 22.74], [2.194, 5.859, 24.513], [5.693, 4.492, 23.037], [3.796, 7.579, 18.887], [3.969, 0.853, 20.453], [5.904, 7.267, 20.099], [5.691, 9.74, 23.039], [9.195, 4.49, 23.04], [7.451, 6.039, 20.468], [7.518, 9.469, 19.05], [9.249, 4.828, 20.894], [2.222, 3.43, 19.445], [5.605, 9.955, 20.782], [2.19, 3.048, 24.57], [9.219, 1.92, 20.642], [3.942, 3.374, 22.752], [0.695, 4.872, 18.877], [2.134, 4.783, 20.96], [3.998, 6.176, 20.396], [9.084, 7.208, 19.956], [9.191, 0.608, 24.507], [3.943, 8.623, 22.754], [0.441, 0.642, 22.555], [7.287, 4.836, 18.881], [5.531, 3.282, 17.205], [7.441, 5.901, 22.559], [3.882, 4.715, 19.069], [9.327, 8.712, 18.504], [9.192, 3.05, 24.567], [5.69, 5.86, 24.511], [0.724, 7.424, 18.595], [7.442, 1.905, 24.136], [0.442, 6.18, 20.432], [7.441, 8.623, 22.752], [2.19, 0.606, 24.505], [3.941, 1.901, 24.138], [0.077, 5.877, 17.119], [2.194, 9.97, 20.864], [5.651, 7.86, 16.946], [9.882, 6.236, 12.498], [6.153, 0.008, 17.095], [6.888, 4.995, 16.072], [9.181, 7.316, 16.981], [6.983, 9.09, 15.045], [0.628, 2.244, 18.76], [6.925, 4.85, 11.531], [10.044, 8.031, 14.412], [0.452, 9.978, 18.769], [0.564, 1.038, 12.364], [4.454, 1.354, 16.818], [0.101, 1.478, 16.344], [3.869, 10.092, 18.757], [2.703, 0.699, 13.634], [9.143, 3.461, 19.065], [2.892, 6.423, 13.631], [7.022, 8.96, 12.312]]}, "structure_after_r2SCAN": {"cell_angstrom": [10.5, 10.5, 30.0], "elements": "O O O O O O Si O O O O Si O Si O O O O O O Si Si O O O Si O O Si Si O O Si O O O Si Si O O O Si O Si O Si O O O O O Si Si Si O O Si Si O Si O Si O Si O O O Si O O O Si O Hf Hf O O Hf O Hf Hf O O Hf O O Hf O O O O O Hf Hf Hf O O O O O O Hf O Hf O O O Hf O Hf O Hf Hf Hf O O Hf O O O O O O Hf O O O O O O O O Hf O O O Hf Hf O O Hf Hf O O O O Ba O O O Ba Ba O O Eu Ba O O Eu Ba Ba", "tags": "01110010100100101010101110010100001011001011010001100111001001001101110112221122112222222111111122212222122211122111112121111222112112212122211111111111111111111", "positions_angstrom": [[5.513, 0.102, 5.742], [9.8, 0.53, 10.03], [2.846, -0.17, 15.965], [6.293, 7.163, 10.555], [1.048, 9.253, 6.506], [4.401, 6.578, 8.631], [4.34, 3.765, 9.906], [0.268, 1.223, 5.701], [6.403, 1.055, 12.533], [9.171, 1.807, 7.687], [7.974, 6.078, 5.573], [5.995, 8.105, 15.004], [6.774, 4.021, 6.552], [9.333, 6.546, 8.315], [5.185, 2.659, 10.824], [2.059, 8.61, 8.82], [9.649, 9.239, 11.981], [5.366, 3.629, 8.633], [9.575, 6.427, 9.902], [2.837, 3.448, 9.193], [5.115, 7.644, 9.618], [8.251, 4.642, 6.352], [4.355, 4.992, 10.913], [9.372, 10.011, 16.219], [5.057, 1.895, 14.528], [6.03, 10.327, 8.756], [4.247, 4.987, 6.588], [6.243, 0.222, 10.284], [10.263, 1.562, 8.84], [2.292, 8.504, 10.396], [8.074, 7.434, 7.76], [4.642, 2.486, 6.334], [9.298, 1.867, 6.067], [9.106, 3.44, 5.63], [2.442, 8.459, 13.904], [2.879, 0.58, 6.241], [5.335, 1.161, 11.323], [0.179, 6.188, 11.126], [4.71, 0.629, 8.216], [7.489, 8.835, 5.646], [4.848, 9.284, 14.645], [4.408, 0.924, 6.626], [1.374, 7.354, 11.08], [2.343, 0.898, 12.063], [7.22, 0.104, 7.703], [6.538, 1.958, 13.956], [5.75, 8.758, 8.519], [9.016, 5.047, 7.741], [2.831, 7.26, 6.685], [2.237, 2.46, 11.466], [1.679, 9.946, 11.018], [1.318, 0.357, 6.622], [1.547, 7.996, 7.412], [1.616, 3.429, 10.305], [7.12, 3.414, 13.627], [1.126, 4.854, 10.918], [7.268, 7.373, 6.327], [4.265, 6.544, 7.009], [5.922, 6.929, 13.901], [5.257, 3.793, 7.02], [1.049, 0.831, 8.159], [7.837, 10.208, 15.752], [5.643, 7.14, 6.366], [7.098, 10.354, 6.091], [3.878, 0.515, 11.439], [3.885, 8.265, 10.596], [0.276, 7.023, 7.695], [10.5, 10.396, 11.372], [7.665, 1.049, 14.808], [0.26, 2.901, 9.575], [8.124, 0.929, 5.429], [3.215, 9.707, 14.521], [6.223, 1.648, 20.25], [1.011, 1.593, 23.708], [1.011, 6.848, 23.706], [6.264, 2.746, 24.13], [7.929, 1.757, 18.478], [6.269, 3.104, 18.768], [9.765, 7.997, 24.131], [9.762, 9.433, 22.602], [0.973, 0.537, 20.0], [9.845, 9.605, 20.421], [2.756, 7.995, 24.132], [8.011, 6.849, 23.711], [8.011, 0.343, 22.122], [4.51, 0.343, 22.12], [2.761, 4.182, 22.609], [6.262, 7.997, 24.139], [9.762, 5.555, 24.08], [6.254, 4.515, 20.512], [4.356, 1.94, 18.509], [1.556, 5.902, 15.155], [6.069, 8.562, 18.374], [2.759, 8.429, 18.876], [8.042, 0.394, 19.966], [2.724, 6.994, 20.328], [8.015, 3.07, 22.315], [4.511, 5.595, 22.124], [1.014, 5.586, 22.127], [10.018, 3.996, 16.454], [1.013, 3.06, 22.317], [4.511, 6.846, 23.711], [6.258, 0.305, 24.076], [2.76, 9.43, 22.601], [2.728, 1.708, 20.424], [1.011, 8.31, 22.308], [2.764, 5.553, 24.081], [6.263, 4.186, 22.605], [4.371, 7.302, 18.502], [4.522, 0.559, 20.071], [6.503, 6.944, 19.626], [6.261, 9.434, 22.607], [9.765, 4.184, 22.608], [8.02, 5.718, 20.069], [8.065, 9.168, 18.647], [9.817, 4.519, 20.476], [2.777, 3.143, 19.044], [6.155, 9.636, 20.356], [2.759, 2.742, 24.138], [9.788, 1.562, 20.211], [4.512, 3.068, 22.32], [1.28, 4.587, 18.452], [2.689, 4.48, 20.545], [4.584, 5.883, 19.973], [9.661, 6.893, 19.626], [9.76, 0.303, 24.075], [4.512, 8.317, 22.322], [1.011, 0.336, 22.123], [7.834, 4.53, 18.482], [6.095, 2.973, 16.835], [8.01, 5.596, 22.127], [4.435, 4.441, 18.653], [9.897, 8.433, 18.306], [9.762, 2.745, 24.134], [6.259, 5.555, 24.079], [1.278, 7.131, 18.236], [8.012, 1.599, 23.704], [1.04, 5.865, 20.035], [8.01, 8.317, 22.32], [2.76, 0.3, 24.073], [4.51, 1.595, 23.705], [0.586, 5.647, 16.759], [2.767, 9.673, 20.464], [6.086, 7.567, 16.517], [9.806, 6.175, 12.441], [6.618, -0.331, 16.828], [7.424, 4.874, 15.855], [9.677, 7.09, 16.709], [7.454, 8.916, 14.73], [1.24, 1.934, 18.32], [7.091, 4.93, 11.6], [10.429, 7.959, 14.266], [1.028, 9.664, 18.424], [0.603, 0.966, 12.413], [4.865, 1.006, 16.512], [0.66, 1.365, 15.747], [4.403, 9.806, 18.392], [2.735, 0.521, 13.598], [9.712, 3.14, 18.626], [3.34, 6.125, 13.249], [7.195, 8.92, 12.115]]}, "run_times": ["melt and quench of 2 cells with the learned potential PET-MAD, 64 runs (161 atoms): 1,944 to 5,264 s each on 4 vCPUs (AMD EPYC, Intel Xeon).", "r²SCAN relaxation in VASP, 128 runs (161 atoms): 1,142 to 6,429 s each on 16 vCPUs (AMD EPYC, Intel Xeon).", "HSE06 single point in VASP, 4 runs (161 atoms): 1,401 to 2,580 s each on 16 vCPUs (AMD EPYC)."]}